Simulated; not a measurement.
{"formula": "ErPN2", "space_group": "P2_1/m", "property": "electric field gradients and quadrupole couplings", "method": {"name": "r²SCAN", "program": "our DFT code", "known_error": "In our tests on 74 crystals, 83 quadrupole couplings of various elements lay typically 10% from the measured ones, and within 25% four times in five, though small ones can be far off."}, "notes": ["The gradients are for atoms at rest. Vzz is the tensor's principal value of largest size. A coupling is the size of eQVzz/h, for the isotope's tabulated quadrupole moment Q (Stone, IAEA, INDC(NDS)-0833, 2021). A site's number counts its element's sites in the structure's order.", "Any hyperfine field from the 4f moments of Er is left out.", "The remaining notes are on the crystal's structure and ground state.", "Er is calculated as trivalent, with its 4f electrons held in the core, so their moment and levels are left out. Its PAW file is pslibrary's, regenerated with an added f projector that was set by agreement with VASP."], "caution": "Some of these results are doubtful; see the notes after them.", "values": {"sites": {"Er": {"Vzz_1e21_V_per_m2": null}, "P": {"Vzz_1e21_V_per_m2": 3.02, "asymmetry": 0.93}, "N1": {"Vzz_1e21_V_per_m2": 3.19, "asymmetry": 0.06, "Vzz_axis": "towards a neighbouring P", "isotope": "14N", "quadrupole_coupling_size_MHz": 1.58, "highest_NQR_line_MHz": 1.21}, "N2": {"Vzz_1e21_V_per_m2": 3.08, "asymmetry": 0.67, "Vzz_axis": "along a (towards a neighbouring P)", "isotope": "14N", "quadrupole_coupling_size_MHz": 1.52, "highest_NQR_line_MHz": 1.4}}}, "structure": {"cell": {"a": 5.67, "b": 3.52, "c": 6.15, "beta": 112.87}, "sites": [["Er", "2e", 0.0572, 0.25, 0.2741], ["P", "2e", 0.4894, 0.25, 0.8812], ["N", "2e", 0.2071, 0.25, 0.6759], ["N", "2e", 0.7539, 0.25, 0.8417]], "relaxed_in": "r²SCAN", "starting_structure": "a calculated one from the Alexandria database"}, "ground_state": {"method": "r²SCAN", "program": "our DFT code", "energy_above_hull_meV_per_atom": 120, "magnetic_order_without_4f_moments": "none"}, "notes_on_the_results": {"notes": ["In 10²¹ V/m², Vzz comes out as +18.8 (asymmetry 0.05) at Er. That isn't given as a value, since the 4f electrons are frozen as a round shell, which leaves out their own gradient.", "By Löwdin's projections, N1's p orbital along the axis of Vzz holds 1.34 electrons, and the two across it 1.54 each on average; N2's p orbital along the axis of Vzz holds 1.34 electrons, and the two across it 1.54 each on average. These counts move charge from anions to cations, so they compare only between sites with like neighbours, and to about 0.03 electron. In our tests such counts followed large changes of a gradient, but not always those of about 10%.", "Where the asymmetry is near 1, Vzz's sign and axis say little.", "The remaining notes are on the crystal's structure and ground state.", "In r²SCAN, a gap as narrow as this crystal's is often half the real one, or less."]}, "run_times": {"this_property": ["Our DFT code, r²SCAN single point with electric field gradients (8 atoms, 336 k-points): 21 s on 4 vCPUs (Intel Xeon).", "Our DFT code, r²SCAN single point (8 atoms, 336 k-points): 27 s on 4 vCPUs (Intel Xeon).", "Together these used 3.2 vCPU-minutes."]}}